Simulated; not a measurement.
{"title": "A matched pair for the selective deposition of Ru: Ru(tmm)(CO)₃, with no inhibitor, on Ir(111) and on SiO₂", "precursor": "Ru(tmm)(CO)₃ [tricarbonyl(trimethylenemethane)ruthenium]", "co-reactant": "H₂ [hydrogen]", "series": ["Selective deposition: Ru(tmm)(CO)₃ [tricarbonyl(trimethylenemethane)ruthenium], with no inhibitor, on two surfaces. The first is each member in turn, and the second is amorphous SiO₂ with 4.1 OH per nm²", "Selective deposition: each precursor, with no inhibitor, on two surfaces. The first is bare Ir(111), and the second is amorphous SiO₂ with 4.1 OH per nm²"], "method": "Plane-wave PAW DFT, on periodic slabs. Learned potentials quenched any glass and proposed the poses and paths, and r²SCAN+rVV10 refined the lowest, so it gives the structures, bond lengths and charges. The other functionals' energies are single points on those structures, with hybrids only where the slab has a gap. A lower pose or path may exist, and only a few sorts of first reaction were searched.", "known_errors": "Such calculations failed our test of whether they predict a measured selectivity. A kinetic rule, which we fixed beforehand, turned their energies into a call of growth on one surface, on the other, or with no selectivity. It was right for 22 of 50 published cases (44%), where always saying “no selectivity” is right for 25. Of the 25 selective cases it got 6 and had 3 backwards, and it called 9 of the other 25 selective. Where all the functionals agreed it was right for 19 of 38. On 24 further cases it got 11, as does that same guess. This tests the slabs, the energies and that rule together, and says nothing of any one energy's accuracy. The simpler comparisons of rates that are given here weren't tested themselves, and neither they nor the methods' agreement should be read as a forecast of whether or where a film grows. Each surface is one small, ideal patch, which is taken to stay as it is. A rate is that of the most reactive site that was found, however scarce, so a face with few such sites can seem as reactive as one with many. Steps, grain boundaries, dirt, later reactions, the precursor's decomposition in the gas and the growth of nuclei are left out, so a ratio of first steps' rates isn't a film's selectivity. This method's transition states missed our check against measurements: r²SCAN+rVV10 put 18 of 19, mostly of small molecules on silicon and metals, lower against the gas than experiments do, and was off by 0.38 eV on average (76% of their mean size, or 3.7 decades in a rate at 250 °C), and rev-vdW-DF2 by 0.30 eV (59%). A second check judged r²SCAN+rVV10's mean errors by pass marks that we fixed beforehand. Its measurements are mostly of small molecules, and its desorptions mostly of weakly bound ones, near 200 K. The 55 free-energy barriers to desorption from metals were 22% off, mostly too high, which passes, but is no better than guessing one value for all (rev-vdW-DF2 was 30% off, mostly too low, and misses). Without Au and Ag r²SCAN+rVV10's error is 32%, which would miss. The 31 on bare oxides and graphite were 18% off, which passes (rev-vdW-DF2 was 29% off, and misses). The 20 prefactors of desorption were 1.5 decades off, mostly too high, which only just passes, but is no better than guessing one value for all. The 16 free-energy barriers to a first reaction on metals were 26% off, mostly too low, which misses (rev-vdW-DF2 was 26% off, mostly too low, and misses). The 14 free-energy barriers to a layer's decomposition on metals were 51% off, mostly too high, which misses, and is no better than guessing one value for all (rev-vdW-DF2 was 50% off, and misses). The worst was four times too high, in a perfect layer that left its fragments no free site, and 3 more layers gave no value. The 10 chances that a precursor reacts at a collision were 4.2 decades off, too high in 8, which misses, and is no better than guessing one value for all (rev-vdW-DF2 was 4.0 decades off, too high in 8, and misses). About half of those references are our estimates from the dose that saturates a face, whereas the calculation is for its best site. The 12 chances that H₂ or CH₄ reacts at a collision with a metal were 1.6 decades off, too high in 12, which passes (rev-vdW-DF2 was 1.0 decades off, too high in 10, and passes). The 43 full layers' densities were 27% off, which misses. On metals the outcome was right for 42 of 43 molecules that react on heating, and 18 of 27 that leave whole, which misses. Another 5 of its slowest cases hadn't ended. No rate was checked for a precursor of Mo, Ru or Hf, on a native oxide, or for any precursor on a layer. The SiO₂ slab isn't in its lowest form. The values here count from the slab as it was prepared, unless they say otherwise.", "definitions": "Energies are electronic ones, in eV, with no zero-point term. A binding energy, a top and a reaction energy count from the surface and the molecule apart, and are negative where they lie lower. A reaction's top is its highest saddle, or what stands in for one, and its products may lie higher still. Its barrier is that top above the whole molecule's bound state, as it's given. No barrier was searched between that state and the gas or a path's start, so the desorption barrier is taken as the binding's size. A reaction's values are those of the site where its path was followed, and its product may lie lower at another. A table of the fastest reaction's rates takes each method's own fastest at each temperature. A star marks what is bound to the surface, and ·H a molecule or ligand that has taken up a hydrogen.", "rates": {"about": "Rates are by transition-state theory, from each named method's energies on r²SCAN+rVV10's structures, with a value for each temperature. The spread is the range of the methods' logarithms. rev-vdW-DF2 and optB88-vdW are close kin, so their agreement shows little. Gases are ideal, with their translation, rigid rotation, symmetry number and spin. Calculated vibrations are r²SCAN+rVV10's harmonic ones, of the whole molecule and of the surface's light atoms that it engages. A small imaginary one counts as real, and any under 50 cm⁻¹ is raised to that. Estimated vibrations come from a rule of ours, which turns a gas's rigid motions into soft vibrations and is fitted to calculated ones, so their prefactors are only typical ones. On 919 calculated states, most of them outside that fit, it misses the free energy's thermal part by 12% on average (about 13-fold in a rate at 280 °C), and by far more with bulky ligands, so it's shifted to match a like calculated state where there is one. Where H₂ meets a precursor's fragment, the estimate for a top or an added product is instead the median of the like calculated ones, which misses those by 7% on average. Every site is taken to cover 0.2 nm², to match the calculated one, to ignore its neighbours and to trap each molecule that strikes it while it's empty. Desorption follows from that by detailed balance. “At once” marks a constant over kT/h, about 10¹³ s⁻¹, where this theory fails and no spread is given. A reaction's rate is how fast an unreacted site is converted for good, if that were its only reaction. A product can fall back until its by-product leaves, or until a further step uses it up, which is assumed to take a second. Only the time that a site spends unreacted is counted, so a rate can exceed that step's. A reaction with no barrier, whose product lies below the bound molecule, is taken straight from the gas, with no wait as that molecule, so its rate is an upper limit. An H atom that splits off an arriving molecule on a metal is assumed not to return. The rate includes the wait for a molecule, so it can't exceed the collisions, and methods that all reach that limit may still differ on the barrier. Tunnelling, other conformers and a weakly bound molecule's free gliding are left out, so the spread isn't the whole error. These are single steps on an ideal face, and not rates of growth.", "celsius": [150, 250, 350], "pressures_Pa": {"precursor": 10, "co-reactant": 100}}, "surfaces": {"Ir(111)": {"is": "bare Ir(111)", "work_function_eV": {"r²SCAN+rVV10": 5.63}}, "SiO₂": {"is": "amorphous SiO₂ with 4.1 OH per nm²", "note": "This is one patch of 1.5 nm² of one glass, whose sites differ from each other and from other patches'. It has strained small rings, and hollows about 5 Å deep.", "its_form_here": "These are the values of another form of the surface, 0.02 eV below the prepared one in r²SCAN+rVV10, to which it relaxed once a molecule was taken off.", "slab's_band_edges_from_the_vacuum_eV": {"r²SCAN+rVV10": {"highest_filled": -7.92, "lowest_empty": -1.73}, "HSE06-D3(BJ)": {"highest_filled": -8.86, "lowest_empty": -1.55}}}}, "precursor_on_the_clean_surfaces": {"Ir(111)": {"cell": "1.02 nm², 64 atoms before the gas, 3×3 k-points and 570 eV", "doubts": ["Some of these results are doubtful; see the notes after them."], "whole_molecule": {"held_by": "4 bonds between its C and the face's Ir and 3 bonds between its Ru and the face's Ir", "shortest_distances_Å": {"its C to the face's Ir": 1.99, "its Ru to the face's Ir": 2.65}, "its_most_stretched_bond": "Ru–C, by 76%", "bader_charge_of_the_bound_molecule_e": -0.24, "binding_energy_eV": {"r²SCAN+rVV10": -3.61, "rev-vdW-DF2": -2.99, "optB88-vdW": -2.95, "spread": "0.66 eV (18%)"}, "vibrations": "calculated", "desorption": {"log10_prefactor_per_second_at_250_C": 18.7, "log10_rate_constant_per_second": {"r²SCAN+rVV10": [-23.9, -15.7, -10.2], "rev-vdW-DF2": [-16.5, -9.7, -5.2], "optB88-vdW": [-16.1, -9.4, -4.9], "spread": [7.8, 6.3, 5.3]}}}, "fastest_reaction_by_r²SCAN+rVV10_at_250_C": {"equation": "Ru(tmm)(CO)₃ → C₇H₅O₃Ru* + H*, by C–H scission", "doubts": ["Some of these results are doubtful; see the notes after them."], "sort": "scission of one of its C–H bonds", "lengths_at_its_top_Å": {"C–H, parting": 1.41}, "bader_charge_of_the_gas's_atoms_at_its_end_e": -0.51, "barrier_eV": {"r²SCAN+rVV10": 0.63, "rev-vdW-DF2": 0.7}, "top_eV": {"r²SCAN+rVV10": -2.98, "rev-vdW-DF2": -2.28, "optB88-vdW": -2.09, "spread": "0.89 eV (30%)"}, "reaction_energy_eV": {"r²SCAN+rVV10": -3.47, "rev-vdW-DF2": -2.75, "optB88-vdW": -2.57, "spread": "0.90 eV (26%)"}, "vibrations": "calculated and estimated", "log10_prefactor_per_second_at_250_C": 13.0, "notes_on_the_results": {"doubts": ["By r²SCAN+rVV10 at 250 °C its H could return within a second, so its rate holds only if that H is carried off."]}}, "log10_rate_of_the_fastest_reaction_per_site_per_second": {"r²SCAN+rVV10": [4.2, 4.2, 4.1], "rev-vdW-DF2": [4.2, 4.2, 4.1], "optB88-vdW": [4.2, 4.2, 4.1], "spread": [0.0, 0.0, 0.0]}, "other_reactions": [{"equation": "Ru(tmm)(CO)₃ → Ru(tmm)(CO)₂* + CO*", "doubts": ["Some of these results are doubtful; see the notes after them."], "r²SCAN+rVV10": {"top_eV": -3.21, "reaction_energy_eV": -4.26}, "notes_on_the_results": {"doubts": ["Its reaction energy is that of a lower form of the product, to which no way was calculated."]}}], "notes_on_the_results": {"doubts": ["The bound molecule has a bond far longer than in the gas (Ru–C, by 76%), so it's only loosely called whole. Its binding, and the barriers that count from it, are those of a molecule that has already opened or partly come apart."]}}, "SiO₂": {"cell": "1.45 nm², 101 atoms before the gas, 1×1 k-points and 540 eV", "whole_molecule": {"held_by": "1 hydrogen bond between its O and the face's H", "shortest_distances_Å": {"its O to the face's H": 2.04}, "bader_charge_of_the_bound_molecule_e": 0.04, "binding_energy_eV": {"rev-vdW-DF2": -0.73, "optB88-vdW": -1.06, "HSE06-D3(BJ)": -0.93, "ωB97M-V": -0.89}, "vibrations": "calculated", "desorption": {"log10_prefactor_per_second_at_250_C": 17.6, "log10_rate_constant_per_second": {"r²SCAN+rVV10": [8.8, 10.5, 11.6], "rev-vdW-DF2": [10.3, 11.7, 12.7], "optB88-vdW": [6.3, 8.5, 9.9], "HSE06-D3(BJ)": [7.9, 9.8, 11.0], "ωB97M-V": [8.4, 10.2, 11.4], "spread": [4.0, 3.2, 2.8]}}}, "fastest_reaction_by_r²SCAN+rVV10_at_250_C": {"equation": "O–H* + Ru(tmm)(CO)₃ → O–Ru(CO)₃(tmm·H)*", "doubts": ["Some of these results are doubtful; see the notes after them."], "sort": "addition of the face's O–H to its tmm ligand and its Ru", "lengths_at_its_top_Å": {"O–H, parting": 1.51, "H–C, forming": 1.3, "Ru–O, forming": 3.41}, "bader_charge_of_the_gas's_atoms_at_its_end_e": 0.73, "barrier_eV": {"r²SCAN+rVV10": 1.03, "rev-vdW-DF2": 0.96, "optB88-vdW": 0.96, "HSE06-D3(BJ)": 1.05, "ωB97M-V": 1.02, "spread": "0.09 eV (9%)"}, "top_eV": {"r²SCAN+rVV10": 0.17, "rev-vdW-DF2": 0.24, "optB88-vdW": -0.1, "HSE06-D3(BJ)": 0.12, "ωB97M-V": 0.13, "spread": "0.34 eV (200%)"}, "reaction_energy_eV": {"r²SCAN+rVV10": -1.23, "rev-vdW-DF2": -1.05, "optB88-vdW": -1.39, "HSE06-D3(BJ)": -1.19, "ωB97M-V": -1.33, "spread": "0.34 eV (28%)"}, "vibrations": "calculated", "log10_prefactor_per_second_at_250_C": 12.0, "notes_on_the_results": {"doubts": ["By r²SCAN+rVV10 at 250 °C its product mostly falls back, so its rate rests on the assumed further step, and would be higher if that is quicker.", "Its reaction energy is that of a lower form of the product, to which no way was calculated."]}}, "log10_rate_of_the_fastest_reaction_per_site_per_second": {"r²SCAN+rVV10": [-3.4, -3.8, -5.5], "rev-vdW-DF2": [-4.3, -5.5, -6.9], "optB88-vdW": [-0.3, -2.2, -4.2], "HSE06-D3(BJ)": [-2.8, -4.1, -5.8], "ωB97M-V": [-3.0, -3.0]}, "other_reactions": [{"equation": "Ru(tmm)(CO)₃ → Ru(tmm)(CO)₂* + CO", "doubts": ["Some of these results are doubtful; see the notes after them."], "r²SCAN+rVV10": {"top_eV": 1.03, "reaction_energy_with_the_by_product_in_the_gas_eV": 0.93}, "notes_on_the_results": {"doubts": ["Its saddle is very loose, or another motion's."]}}]}}, "co_reactant_on_the_clean_surface": {"Ir(111)": {"cell": "1.02 nm², 64 atoms before the gas, 3×3 k-points and 570 eV", "whole_molecule": {"held_by": "no bond or hydrogen bond, going by distances", "shortest_distances_Å": {"its H to the face's Ir": 3.02}, "bader_charge_of_the_bound_molecule_e": -0.01, "binding_energy_eV": {"r²SCAN+rVV10": -0.05, "rev-vdW-DF2": -0.04, "optB88-vdW": -0.05, "spread": "0.01 eV"}, "vibrations": "calculated", "desorption": {"log10_prefactor_per_second_at_250_C": 11.0, "log10_rate_constant_per_second": {"r²SCAN+rVV10": [11.4, 11.3, 11.3], "rev-vdW-DF2": [11.6, 11.5, 11.4], "optB88-vdW": [11.4, 11.3, 11.3], "spread": [0.2, 0.2, 0.1]}}}, "fastest_reaction_by_r²SCAN+rVV10_at_250_C": {"equation": "H₂ → H* + H*", "doubts": ["Some of these results are doubtful; see the notes after them."], "sort": "scission of its H–H bond", "bader_charge_of_the_gas's_atoms_at_its_end_e": -0.11, "vibrations": "calculated", "notes_on_the_results": {"doubts": ["No barrier was found on the path to its product. By r²SCAN+rVV10 at 250 °C its H could return within a second, so its rate holds only if that H is carried off."]}}, "log10_rate_of_the_fastest_reaction_per_site_per_second": {"r²SCAN+rVV10": [6.3, 6.2, 6.2], "rev-vdW-DF2": [6.3, 6.2, 6.2], "optB88-vdW": [6.3, 6.2, 6.2], "spread": [0.0, 0.0, 0.0]}}}, "comparison": {"about": "These are calculated steps on ideal slabs, and no forecast of whether or where a film grows, even where the methods agree. A rule that we built on such steps called 22 of 50 published cases of selective deposition rightly (44%), where always saying “no selectivity” gets 25. What follows comes from the same states as the rates above. The precursor's uptake is how often an empty site gains it for at least a second. Where the bound molecule stays that long, every collision is assumed to count, less any that a calculated saddle before that state turns back. Otherwise it's the collisions times the chance of its likeliest reaction that leaves its central atom there. It has a range where a product can fall back or carry that atom off, or where the whole molecule, if it ignored its neighbours, would fill most sites but leaves within a second, as the further step that uses that state up takes a second or no time. Where r²SCAN+rVV10 has a by-product leave within that second, its calculated exit is the further step, and gives no range.", "log10_of_the_precursor's_uptake_on_Ir(111)_over_that_on_SiO₂": {"r²SCAN+rVV10": [7.6, 8.0, "7.0 to 9.6"], "rev-vdW-DF2": [8.5, "7.9 to 9.6", "7.5 to 11.0"], "optB88-vdW": [4.5, "4.7 to 6.4", "4.8 to 8.3"], "spread": [4.0, 3.3, 2.7]}, "at_250_C": "By r²SCAN+rVV10, on Ir(111) the precursor binds by 3.6 eV and stays, and is assumed to be taken up at every collision, which is an upper limit, as any barrier on its way in is left out. On Ir(111) its bound state already has a bond far longer than in the gas, and so is partly reacted. On SiO₂ the precursor is taken up by reacting (O–H* + Ru(tmm)(CO)₃ → O–Ru(CO)₃(tmm·H)*), at about 10^-4 s⁻¹. Its calculated uptake is at least tenfold faster on Ir(111) by all 3 methods."}, "run_times": {"about": "Measured hours of all the calculations that this pair draws on, most of which other records share. A card is a GPU.", "programs": ["dft", "dft", "PET-MAD-S 1.6.0", "dft-python", "simple-dftd3 1.7"], "r²SCAN+rVV10": {"core_hours": 797.53, "card_hours": 0.11}, "rev-vdW-DF2": {"core_hours": 51.64}, "optB88-vdW": {"core_hours": 54.06}, "HSE06-D3(BJ)": {"core_hours": 5.19, "card_hours": 0.09}, "ωB97M-V": {"core_hours": 29.33, "card_hours": 0.23}, "searches, and other runs": {"core_hours": 209.41, "card_hours": 0.19}}}